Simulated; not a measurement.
{"formula": "AgNiGaF6", "space_group": "P-31c", "property": "electronic permittivity and Born charges", "method": {"name": "HSE06 perturbation theory, with the ions held, on the structure from r²SCAN+U (U = 2.4 eV on Ni), in its magnetic order", "program": "dft", "known_error": "In our tests of HSE06 on 15 magnetic insulators, beside four in which it gave no value or didn't finish, the electronic permittivity was typically 6% from the measured one, and no crystal's mean error was much over 10%, except in two compounds of Eu, whose values were 20 and 51% too high."}, "notes": ["The indices and the reflectance, at normal incidence, hold well below the gap and above the vibrations, and the polarisability is by Clausius and Mossotti's relation. A single permittivity is a mean over directions, and the single index and the reflectance follow from the mean electronic permittivity. The principal indices are listed lowest first, and the birefringence is their spread.", "Tensors have x along a and y in the plane of a and b, and a Born tensor is that of the atom at its site's listed position, with a row for each direction of the field.", "The structure's stability wasn't tested in HSE06.", "The remaining notes are on the crystal's structure and ground state.", "In our tests on five chlorides and bromides, the gap in r²SCAN with a U was up to 1.5 eV too narrow. We have tested no fluoride, whose gap may be several eV too narrow.", "r²SCAN+U can choose the wrong magnetic order, or give one to a crystal that really has none."], "caution": "The crystal's structure or ground state is in some doubt; see the notes after the results.", "structure": {"cell": {"a": 5.203, "c": 10.364}, "sites": [["Ag", "2b", 0, 0, 0], ["Ni", "2c", "1/3", "2/3", 0.25], ["Ga", "2d", "2/3", "1/3", 0.25], ["F", "12i", 0.0159, 0.3779, 0.6484]], "relaxed_in": "r²SCAN+U (U = 2.4 eV on Ni)", "starting_structure": "a calculated one from the Alexandria database"}, "values": {"electronic_permittivity": 2.26, "refractive_index": 1.5, "principal_refractive_indices": [1.48, 1.514, 1.514], "birefringence": 0.033, "reflectance_below_the_gap": 0.04, "electronic_polarisability_Å3_per_formula_unit": 8.57, "electronic_permittivity_tensor": [[2.29, 0, 0], [0, 2.29, 0], [0, 0, 2.19]], "born_charges_e": [{"site": "Ag", "mean": 1.39, "tensor": [[1.3, 0, 0], [0, 1.3, 0], [0, 0, 1.56]]}, {"site": "Ni", "mean": 2.05, "tensor": [[2.25, 0, 0], [0, 2.25, 0], [0, 0, 1.64]]}, {"site": "Ga", "mean": 3.01, "tensor": [[3.22, 0, 0], [0, 3.22, 0], [0, 0, 2.59]]}, {"site": "F", "mean": -1.07, "tensor": [[-1.19, -0.16, 0.14], [-0.17, -1.06, -0.3], [0.13, -0.3, -0.96]]}]}, "ground_state": {"method": "r²SCAN+U", "program": "dft", "energy_above_hull_meV_per_atom": 24, "magnetic_order": "ferromagnetic", "kind_of_order_is_decided_in_this_method": false}, "notes_on_the_results": {"notes": ["The remaining notes are on the crystal's structure and ground state.", "The magnetic order is undecided, since the lowest states are too close to rank with confidence."]}, "run_times": {"this_property": ["HSE06 single point (18 atoms, 32 k-points, spin-polarised): 38 s on 16 vCPUs (AMD EPYC).", "HSE06 DFPT permittivity and Born charges with their ground state (18 atoms, 32 k-points, further k-points of its own for the field's response, spin-polarised): 4.1 min on 32 vCPUs (AMD EPYC).", "Together these used 2.4 vCPU-hours."]}}